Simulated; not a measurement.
{"fragment": "WOI2", "formula": "WOI2", "face": "tetragonal WSi₂(112)", "about": "Part of a network of reactions for the thermal atomic layer deposition of WSi2 on itself. The slab was cut from the crystal at rev-vdW-DF2's lattice (a = 3.226, c = 7.858 Å), and is 8.4 Å thick, with its lowest 57% of atoms held and Si outermost. In rev-vdW-DF2 it had the lowest surface energy of 19 endings of 9 low-index faces that aren't polar, each in its smallest cell, at chemical potentials midway between those of the film's equilibria with its two neighbouring solids. In rev-vdW-DF2's tests of this slab with Cl, CO and an adatom, a finer k-mesh than the energies' moved an energy of adsorption by up to 0.005 eV (0.3%), a wider cell (where the site was the same) by 0.04 eV (2.4%), and more held layers by 0.09 eV (5.5%), where the percentages are of those energies' mean size. Its outer atoms shift off their symmetric places, in patterns that lie within 0.02 eV a cell of one another. The film is taken to be this form of the crystal, though it may grow in another, or be amorphous.", "method": "Plane-wave PAW DFT. rev-vdW-DF2 made the structures and vibrations, from starts that learned potentials proposed, and r²SCAN+rVV10, optB88-vdW and RPBE are single points on those structures. optB88-vdW is close kin to rev-vdW-DF2, so their agreement shows little, and RPBE has no dispersion, so it binds large fragments too weakly. A star marks what is adsorbed. Each fragment is alone in its cell on a clean face, where a film that grows is crowded and rough. Energies are electronic, with no zero-point energy unless they say so. The slab is W24Si60, with its lowest 48 atoms held, in a cell of 1.24 nm² by 25 Å, with a dipole correction. Its k-mesh is 2×2 shifted for structures and 3×3 for energies, which are extrapolated from a Gaussian smearing of 0.2 eV. Each energy had a search for lower electronic states. rev-vdW-DF2's also tested for a magnet, and the other methods have spin only where it found one. Free molecules and solids were relaxed in rev-vdW-DF2 too, in cells and meshes of their own, and each method has one cutoff for them and the slab. Atoms count as bonded within 1.22 times the sum of their covalent radii plus 0.1 Å, and hollows of different stacking aren't told apart. Wavenumbers are with the slab held still, so by the reduced mass the stretch of a bond to one of its atoms is too low, by up to about half where that atom is much the lighter.", "search": "The learned potential PET-MAD relaxed 112 starts, which were made by docking it at random sites. It then tried 64 changes to the lowest. Another learned potential relaxed 144 more starts. DFT relaxed 6 of the proposed structures. Its state came from none of those searches' starts, but from a second search or a saddle's descent.", "known_errors": ["Against 9 binding energies of H, O and small molecules on Ru, Rh and Ir, derived from measurements, the mean absolute error was 0.33 eV (29% of the mean size) in rev-vdW-DF2, 0.49 (43%) in r²SCAN+rVV10, 0.33 (29%) in optB88-vdW and 0.29 (25%) in RPBE. In rev-vdW-DF2, all of them were too strong. RPBE's error is mostly that of NH₃ and two alkanes, which it binds too weakly or not at all. In rev-vdW-DF2, 7 differences between them of over 0.2 eV (0.61 on average) were 25% off, and 100% had the right sign. So rev-vdW-DF2 missed our pass mark (0.2 eV and 25%, with differences under 50% off and 85% right in sign). Trends between faces are barely tested. No measured case had a halogen, a precursor or a large ligand, or was on Mo or a compound.", "In all 26 whole reactions that were checked against tabulated enthalpies (of metal halides, carbonyls and RuO₄), all four methods put the way from the gaseous precursor to the film too far uphill, by a mean 1.6 to 1.9 eV a molecule (47% to 57% of the mean size). Their spread doesn't show this error, and how it's shared among the steps is unknown.", "A random 75 early fragments were searched again, about three times as hard and from another seed. In rev-vdW-DF2 that found a state over 0.1 eV lower (3% of a mean formation energy) in 6 of them, by at most 0.8 eV. The larger ones among them had had about 50 to 65 starts on PET-MAD, where later ones have 112."], "first_starts_that_became_something_else_on_PET-MAD": {"WOI* + I*": 13, "WO* + 2 I*": 7, "WI2* + O*": 1}, "adsorption_energy_eV": {"reaction": "WOI2(g) → WOI2*", "unpaired_electrons_in_the_gas": 2, "rev-vdW-DF2": -4.73, "r²SCAN+rVV10": -4.88, "optB88-vdW": -4.64, "RPBE": -3.03, "range": "1.85 eV, 43% of their mean size (0.24 eV without RPBE)", "signs": "agree"}, "formation_energy_eV": {"reaction": "W(solid) + 2 HI(g) + H2O(g) → WOI2* + 2 H2(g)", "rev-vdW-DF2": -3.22, "r²SCAN+rVV10": -3.41, "optB88-vdW": -3.45, "RPBE": -2.02, "range": "1.43 eV, 47% of their mean size (0.23 eV without RPBE)", "signs": "agree"}, "desorption": {"about": "Whole, by detailed balance with an ideal gas, assuming that every collision sticks with no barrier, on 15 sites a nm². It may react sooner. The adsorbate's atoms vibrate harmonically on a rigid slab, with imaginary modes and those under 50 cm⁻¹ raised to that, which understates the entropy of what is loosely bound.", "°C": [200, 300, 400], "rev-vdW-DF2_zero_point_change_on_adsorbing_eV": 0.04, "free_energy_of_adsorption_at_10_Pa_eV": {"rev-vdW-DF2": [-3.15, -2.84, -2.52], "r²SCAN+rVV10": [-3.3, -2.98, -2.67], "optB88-vdW": [-3.06, -2.74, -2.43], "RPBE": [-1.45, -1.14, -0.82]}, "log10_rate_constant_per_s": {"rev-vdW-DF2": [-30.0, -21.4, -15.4], "r²SCAN+rVV10": [-31.6, -22.7, -16.5], "optB88-vdW": [-29.0, -20.6, -14.7], "RPBE": [-11.9, -6.4, -2.7], "range": [19.7, 16.3, 13.8], "range_without_RPBE": [2.6, 2.1, 1.8]}}, "in_rev-vdW-DF2": {"bonded": "W to 5 Si and 2 W; I to 1 Si (×2); O to 1 Si and 1 W", "bonds_to_the_slab_Å": {"W1–Si(s)": [2.49, 2.5, 2.52, 2.62, 2.66], "W1–W(s)": [3.05, 3.12], "I2–Si(s)": [2.59], "I3–Si(s)": [3.04], "O4–Si(s)": [1.69], "O4–W(s)": [2.12]}, "own_bonds_Å": {"W1–I2": 2.99, "W1–I3": 2.78, "W1–O4": 2.19}, "bader_charge_e": -1.55, "bader_charges_e": {"W1": 0.56, "I2": -0.36, "I3": -0.37, "O4": -1.38}, "work_function_eV": {"clean": 4.63, "with_it": 4.75}, "d_band_centre_of_the_bonded_atoms_when_clean_eV": -0.31, "largest_move_of_a_slab_atom_Å": 0.93, "wavenumbers_cm-1": "30 42 46 68 104 122 126 164 182 361 400 604", "poses_and_their_eV_above_it_on_the_structures_mesh": [["W to 5 Si and 2 W; I to 1 Si (×2); O to 1 Si and 1 W", 0.0], ["W to 4 Si and 2 W; O to 1 Si and 1 W", 0.14], ["W to 5 Si and 2 W; I to 1 Si (×2); O to 1 Si and 1 W", 0.43]], "structure_Å": "W1 0.00 0.00 0.64; I2 -0.70 -1.95 2.80; I3 1.34 1.48 2.59; O4 1.55 -1.55 0.67; Si(s) 0.02 -0.10 -1.86; W(s) -0.74 2.32 -1.19; W(s) 2.45 -0.84 -1.11; Si(s) 1.62 1.61 -0.44; Si(s) -1.64 -1.62 -0.59; Si(s) -2.33 0.72 0.14; Si(s) 0.27 -2.65 0.50"}, "doubts": ["Some of these results are doubtful; see the notes after them."], "notes_on_the_results": {"doubts": ["It moves an atom of the slab by 0.93 Å, so it doesn't simply lie on the face as that was cut.", "In DFT 3 of its 6 starts didn't stay whole, and the lowest of those became WOI* + I*, so this minimum may be a high and short-lived one, whose energy is no guide to how strongly the face binds it."]}, "run_times": ["a search for a fragment's poses with the learned potential PET-MAD (88 atoms): 493 s on 16 vCPUs (Intel Xeon).", "relaxations with a learned potential, and not DFT (88 atoms): 28 s on one shared H100.", "rev-vdW-DF2 relaxation of a slab, 7 runs (84 to 88 atoms): 26 to 800 s each on 16 vCPUs (AMD EPYC, Intel Xeon).", "rev-vdW-DF2 single point on a slab, with a search for lower electronic states, 3 runs (84 to 88 atoms): 16 to 251 s each on 16 vCPUs (AMD EPYC).", "r²SCAN+rVV10 single point on a slab, with a search for lower electronic states, 2 runs (84 to 88 atoms): 82 to 122 s each on 16 vCPUs (AMD EPYC).", "optB88-vdW single point on a slab, with a search for lower electronic states, 2 runs (84 to 88 atoms): 29 to 59 s each on 16 vCPUs (AMD EPYC).", "RPBE single point on a slab, with a search for lower electronic states, 2 runs (84 to 88 atoms): 19 to 30 s each on 16 vCPUs (AMD EPYC).", "rev-vdW-DF2 force constants of an adsorbate by finite differences in the DFT code (88 atoms): 527 s on 16 vCPUs (Intel Xeon)."]}